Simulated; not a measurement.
{"formula": "BaVN3", "space_group": "P2_1/m", "property": "Bader charges", "method": {"name": "r²SCAN, with Bader's analysis of the density", "program": "our DFT code", "known_error": "In our tests on over 100 crystals, our DFT code's and VASP's mean charges of an element differed by 0.01 e in the median, and by about 0.3 e at most, in perchlorates, where our DFT code's match a calculation with all the electrons."}, "notes": ["Sites are numbered by element in the order of the structure's list, and are given only where an element's atoms differ by 0.05 e or more.", "A Bader charge is not an oxidation state: in a salt it's usually smaller, and in an alloy it also counts how the atoms share the space.", "Our own script averages the atoms' charges, and gives any maximum of the density on a bond between two like atoms of a non-metal or metalloid to those atoms.", "Electrons between the atoms, as in an electride, count as an atom's unless the density has a maximum there."], "caution": "The crystal's structure or ground state is in some doubt; see the notes after the results.", "values": {"mean_charges_e": {"Ba": 1.49, "V": 1.84, "N": -1.11}, "charges_of_unlike_sites_e": {"N1": -1.52, "N2": -0.94, "N3": -0.87}, "mean_basin_volumes_Å3": {"Ba": 24.2, "V": 8.5, "N": 14.4}}, "structure": {"cell": {"a": 4.131, "b": 5.817, "c": 6.45, "beta": 101.64}, "sites": [["Ba", "2e", 0.3925, 0.25, 0.7208], ["V", "2e", 0.08, 0.25, 0.1726], ["N", "2a", 0, 0, 0], ["N", "2e", 0.4914, 0.25, 0.3094], ["N", "2e", 0.8155, 0.25, 0.3792]], "relaxed_in": "r²SCAN", "starting_structure": "a calculated one from the Alexandria database"}, "ground_state": {"method": "r²SCAN", "program": "our DFT code", "energy_above_hull_meV_per_atom": 28, "magnetic_order": "none"}, "notes_on_the_results": {"notes": ["The remaining notes are on the crystal's structure and ground state.", "The ground state's bands, in r²SCAN, touch or overlap only slightly, and that functional can close a real gap."]}, "run_times": {"this_property": ["Our DFT code, r²SCAN single point with Bader charges (10 atoms, 576 k-points): 12 s on 16 vCPUs (AMD EPYC)."]}}